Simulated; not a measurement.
{"formula": "YAg4Zn", "space_group": "C2/m", "property": "electric field gradients and quadrupole couplings", "method": {"name": "r²SCAN", "program": "dft", "known_error": "In our tests on 74 crystals, 83 quadrupole couplings of various elements lay typically 10% from the measured ones, and within 25% four times in five, though small ones can be far off."}, "notes": ["The gradients are for atoms at rest. Vzz is the tensor's principal value of largest size. A coupling is the size of eQVzz/h, for the isotope's tabulated quadrupole moment Q (Stone, IAEA, INDC(NDS)-0833, 2021). A site's number counts its element's sites in the structure's order."], "caution": "Some of these results are doubtful; see the notes after them.", "structure": {"cell": {"a": 13.155, "b": 6.932, "c": 5.295, "beta": 108.63}, "sites": [["Y", "4i", 0.2135, 0, 0.1523], ["Ag", "4g", 0, 0.1978, 0], ["Ag", "4i", 0.3257, 0, 0.7443], ["Ag", "8j", 0.1158, 0.197, 0.5759], ["Zn", "4i", 0.4644, 0, 0.2495]], "relaxed_in": "r²SCAN", "starting_structure": "a calculated one from the Alexandria database"}, "values": {"sites": {"Y": {"Vzz_1e21_V_per_m2": 3.9, "asymmetry": 0.15}, "Ag1": {"Vzz_1e21_V_per_m2": 8.09, "asymmetry": 0.45}, "Ag2": {"Vzz_1e21_V_per_m2": 7.89, "asymmetry": 0.47}, "Ag3": {"Vzz_1e21_V_per_m2": -6.09, "asymmetry": 0.38}, "Zn": {"Vzz_1e21_V_per_m2": -1.76, "asymmetry": 0.58, "Vzz_axis": "along b", "isotope": "67Zn", "quadrupole_coupling_size_MHz": 5.2, "highest_NQR_line_MHz": 1.47}}}, "ground_state": {"method": "r²SCAN", "program": "dft", "energy_above_hull_meV_per_atom": 84, "magnetic_order": "none"}, "notes_on_the_results": {"notes": ["At Y, Ag1, Ag2 and Ag3, a coarser mesh of k-points may change the gradient by up to a quarter, or by 0.04 × 10²¹ V/m² where it is small."]}, "run_times": {"this_property": ["r²SCAN single point with electric field gradients, 2 runs (12 atoms): 12 s (384 k-points) and 29 s (864 k-points) on 16 vCPUs (AMD EPYC)."]}}